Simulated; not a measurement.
{"material": "a (110) superlattice of rock-salt MgO and BeO, with 4 and 2 planes of cations in turn, stress-free", "wanted": "its permittivity, soft modes and gap, as a capacitor's dielectric", "series": ["a (hkl) superlattice of rock-salt MgO and BeO, with 4 and 2 planes of cations in turn, stress-free: the layers' plane changes", "a (110) superlattice of rock-salt MgO and BeO, stress-free: the number of planes of each changes"], "method": "Plane-wave PAW DFT in VASP 6.6.1 (a patched build, r10), at 0 K and without spin, in a neutral periodic cell, Mg₈Be₄O₁₂. It has a cutoff of 600 eV, mostly the GW potentials, a correction for Pulay stress, and 9 k-points, moved a quarter of a step off Γ. The learned potential PET-MAD searched for distortions from 34 shaken starts, and PBEsol relaxed its lowest 2 minima and went on from the lowest. Each functional relaxed the atoms and the lattice itself, and went on downhill wherever a vibration at Γ was unstable, alone or with a strain, whose stiffness was taken from the learned potential. So only distortions with this cell's period were tried. PBEsol then relaxed the cell again from the lowest minimum of at least eight more searches, each four times as long as the first and from another seed. None ended in another form of this phase that was clearly lower. Lower forms may remain. Force constants are by central differences: along all 69 directions in PBEsol, and along the soft and polar ones (12 in r²SCAN+rVV10 and 10 in the LDA) in the others, with PBEsol's between the rest. Optical permittivities and Born charges are by perturbation theory, which VASP doesn't have for meta-GGAs. So each permittivity that is labelled r²SCAN+rVV10 has that functional's structure and forces, but PBEsol's optical part and Born charges on that structure. For fields of 1 MV/cm, the atoms are relaxed at fixed strain under the field's forces on their zero-field Born charges, with the symmetry that the field leaves. Gaps are on a finer mesh through Γ. A hybrid's is for the r²SCAN+rVV10 structure, as PBEsol's gap there plus the hybrid's change from it on a coarse mesh. The dielectric-dependent hybrid is PBE0 with its share of exact exchange set to 1 over PBEsol's mean optical permittivity there.", "definitions": "Permittivities are relative and at fixed strain, for one domain with classical ions at 0 K, and have no part from moving walls, hopping defects or carriers. a, b and c are the conventional axes of the ideal rock-salt structure, as this cell deforms them. Where it shears them, values along a, b and c are along the three perpendicular directions that lie nearest to them. A mean is a third of the trace. A numerical range is for every force constant being 0.1 eV/Å² stiffer or softer, and a permittivity is given as over a value where a direction that carries a dipole is too flat to resolve. The permittivity between two fields is the change in electric displacement over the change in field, each applied to the relaxed cell. An axis's soft mode is the lowest transverse vibration that gives at least a tenth of the ions' permittivity along it, or else the one that gives most. Where several give about a tenth, a slight change in the forces can change which that is. A negative frequency is an imaginary one. A polar distortion is one that allows a polarisation which the ions on their ideal sites wouldn't, and may be only a dopant's off-centring. Shifts are from the nearest ideal sites, less the anions' mean shift. Their polarisation has no part from the electrons, and includes that of the atoms that move around a dopant or vacancy, which isn't ferroelectricity. Space groups hold within 0.012 Å, and coordinations are Hoppe's effective ones. A cell's framework is the bonds of the cations on Mg's sites, up to 1.3 times each one's mean length. The cell counts as its phase while it keeps most of the ideal framework's bonds, gains few others, and keeps roughly its shape, so it may be tilted, distorted, or rebuilt around a dopant.", "known_errors": ["Against measurements, where the first method is judged by marks that were set beforehand. In these checks alone, a cell with any polar distortion counts as having a 1/ε of 0, since none of the measured crystals is ferroelectric.", "1/ε of rock-salt oxides at room temperature, in r²SCAN+rVV10, PBEsol and the LDA: 4 values are off by a mean 20%, 32% and 29%, or with signs −18%, −32% and −27% (mark 20%). That passes.", "1/ε between undoped oxides or their axes, in r²SCAN+rVV10, PBEsol and the LDA: 20 changes are off by 23%, 24% and 26% of their mean size (mark 50%); the sign is right in 20, 20 and 20 of 20 (mark 80%). That passes. Scored again afterwards, with each polar cell's own permittivity: 20 changes are off by 24%, 26% and 26% of their mean size; the sign is right in 20, 19 and 20 of 20.", "The permittivity in a field has no check against measurements for such oxides.", "Undoped oxides' soft modes at room temperature, in r²SCAN+rVV10, PBEsol and the LDA: 11 values are off by a mean 17%, 27% and 15%, or with signs −14%, −27% and −9% (mark 15%). That misses.", "Undoped oxides' lattice constants at room temperature, in r²SCAN+rVV10, PBEsol and the LDA: 12 values are off by a mean 0.2%, 0.3% and 1.2%, or with signs −0.2%, −0.3% and −1.2% (mark 0.5%). That passes.", "Undoped oxides' optical permittivity, which for the first method is PBEsol's on its structure, in r²SCAN+rVV10, PBEsol and the LDA: 7 values are off by a mean 15%, 16% and 15%, or with signs 15%, 16% and 15% (mark 10%). That misses.", "Undoped oxides' gaps, mostly optical ones, in HSE06, the dielectric-dependent hybrid, r²SCAN+rVV10, PBEsol and the LDA: 18 values are off by a mean 8%, 6%, 29%, 42% and 40%, or with signs −2.6%, 3.0%, −29%, −42% and −40% (mark 10%); 11 changes are off by 38%, 20%, 38%, 48% and 43% of their mean size (mark 50%); the sign is right in 10, 11, 10, 9 and 10 of 11 (mark 80%). That passes.", "No superlattice has a check against measurements.", "Measured films of about Mg₁₃Be₃O₁₆ have a permittivity of 18 (Lee and others), nearly twice MgO's, which this method misses: r²SCAN+rVV10 gives about 9.6, against MgO's 9.5.", "A finer k-mesh moved a soft mode's force constant by up to 0.1 eV/Å² in rutile, anatase and SrTiO₃, which is about 3% of a permittivity of 100, and 30% of one of 1,000. Equivalent axes can differ by as much. Four cases were repeated whole on finer meshes, which moved their gaps by under 1%.", "In the first 63 repeats in Quantum ESPRESSO, with other potentials, PBEsol's 1/ε differed by a median 3%. Soft crystals differed more: KTaO₃'s permittivity was about 330 here and 2,500 there, and BaO's 109 and 75.", "The learned potential slightly favours polar forms. Of the first 135 cells that were searched again from another seed, two ended lower, by 1 and 4 meV per formula unit. "], "static_permittivity_normal_to_the_layers": {"r²SCAN+rVV10": 7.9, "PBEsol": 8.68, "LDA": 8.9}, "static_permittivity_along_a_b_c": {"r²SCAN+rVV10": [7.5, 9.9, 11.1], "PBEsol": [7.86, 11.8, 12.4], "LDA": [7.72, 13.4, 11.9]}, "mean_static_permittivity": {"r²SCAN+rVV10": 9.5, "PBEsol": 10.7, "LDA": 11.0}, "principal_static_permittivities": {"r²SCAN+rVV10": [7.2, 10.2, 11.1], "PBEsol": [7.46, 12.2, 12.4], "LDA": [7.12, 11.9, 14.0]}, "optical_permittivity_along_a_b_c": {"PBEsol on the r²SCAN+rVV10 structure": [3.09, 3.13, 3.12], "PBEsol": [3.11, 3.15, 3.14], "LDA": [3.06, 3.12, 3.1]}, "normal to the layers": {"static_permittivity's_numerical_range": {"r²SCAN+rVV10": [7.84, 7.96], "PBEsol": [8.58, 8.78], "LDA": [8.76, 9.05]}, "permittivity_between_fields_of_±1_MV_per_cm": {"r²SCAN+rVV10": 7.9, "PBEsol": 8.68, "LDA": 8.89}, "polarisation_gained_in_each_field_uC_per_cm2": {"r²SCAN+rVV10": [0.61, 0.61], "PBEsol": [0.68, 0.68], "LDA": [0.7, 0.7]}, "energy_stored_in_each_field_J_per_cm3": {"r²SCAN+rVV10": [0.31, 0.31], "PBEsol": [0.34, 0.34], "LDA": [0.35, 0.35]}}, "soft_mode_along_a_b_c_per_cm": {"r²SCAN+rVV10": [341, 203, 250], "PBEsol": [309, 181, 236], "LDA": [307, 175, 249]}, "its_share_of_the_ions'_permittivity": {"r²SCAN+rVV10": [0.2, 0.2, 0.11], "PBEsol": [0.1, 0.3, 0.12], "LDA": [0.14, 0.44, 0.26]}, "the_cell's_lowest_and_highest_optical_vibration_per_cm": {"PBEsol": [143, 1078]}, "gap_eV": {"r²SCAN+rVV10": 5.74, "PBEsol": 4.71, "LDA": 5.03, "HSE06": 6.71, "dielectric-dependent hybrid": 8.17}, "dielectric-dependent_hybrid's_share_of_exact_exchange": 0.321, "space_group": {"r²SCAN+rVV10": "P2_1, with a polar distortion", "PBEsol": "P2_1, with a polar distortion", "LDA": "P2_1, with a polar distortion"}, "a_b_c_A": {"r²SCAN+rVV10": [4.257, 3.907, 4.317], "PBEsol": [4.288, 3.894, 4.357], "LDA": [4.255, 3.819, 4.311]}, "angles_deg": {"r²SCAN+rVV10": [90.0, 90.0, 93.3], "PBEsol": [90.0, 90.0, 93.2], "LDA": [90.0, 90.0, 93.0]}, "volume_per_formula_unit_A3": {"r²SCAN+rVV10": 17.92, "PBEsol": 18.16, "LDA": 17.49}, "mean_polar_shift_of_Mg_along_a_b_c_A": {"r²SCAN+rVV10": [0.0, 0.0, 0.164], "PBEsol": [0.0, 0.0, 0.169], "LDA": [0.0, 0.0, 0.16]}, "polarisation_of_the_ions'_shifts_by_formal_charges_uC_per_cm2": {"r²SCAN+rVV10": 47.8, "PBEsol": 47.4, "LDA": 47.1}, "what_explains_them_in_r²SCAN+rVV10": {"by_element": {"Mg": {"mean_bond_A": 2.09, "shortest_bond_A": 2.013, "coordination": 5.8, "largest_shift_A": 0.35, "mean_PBEsol_born_charge_along_a_b_c_e": [1.98, 1.98, 2.01]}, "Be": {"mean_bond_A": 1.55, "shortest_bond_A": 1.529, "coordination": 3.0, "largest_shift_A": 1.05, "mean_PBEsol_born_charge_along_a_b_c_e": [1.87, 1.63, 1.78]}, "O": {"largest_shift_A": 0.48, "mean_PBEsol_born_charge_along_a_b_c_e": [-1.94, -1.86, -1.94]}}, "framework's_bonds": {"ideal": 72, "lost": 12, "new": 0}, "valence_edge": {"over_the_mean_potential_at_the_oxygen_cores_eV": 121.42, "elements'_shares": {"O": 0.97}}, "conduction_edge": {"over_the_mean_potential_at_the_oxygen_cores_eV": 127.16, "elements'_shares": {"O": 0.54, "Mg": 0.36, "Be": 0.1}}}, "changes": {"from": "rock-salt MgO, stress-free", "1000 over the mean static permittivity": {"r²SCAN+rVV10": -0.4, "PBEsol": -5.5, "LDA": -15.3, "methods_agree_on_the_sign": "too close to tell"}, "the gap, in eV": {"r²SCAN+rVV10": -0.01, "PBEsol": 0.06, "LDA": -0.01, "HSE06": 0.05, "dielectric-dependent hybrid": 0.06, "methods_agree_on_the_sign": "too close to tell"}}, "r²SCAN+rVV10_structure": {"cell_A": [[0.0, 0.0, 4.317], [4.371, -4.021, 0.0], [8.395, 3.673, 0.0]], "fractional_positions": {"Mg": "0.0125 0.5536 0.9884; 0.0125 0.0536 0.9884; 0.5017 0.1779 0.1611; 0.5017 0.6779 0.1611; 0.0017 0.8221 0.3389; 0.0017 0.3221 0.3389; 0.5125 0.9464 0.5116; 0.5125 0.4464 0.5116", "Be": "0.0786 0.0083 0.6675; 0.0786 0.5083 0.6675; 0.5786 0.4917 0.8325; 0.5786 0.9917 0.8325", "O": "0.4882 0.5301 0.9867; 0.0003 0.1802 0.1650; 0.4882 0.0301 0.9867; 0.5003 0.8198 0.3350; 0.0003 0.6802 0.1650; 0.4187 0.0936 0.6698; 0.9882 0.4699 0.5133; 0.9882 0.9699 0.5133; 0.5003 0.3198 0.3350; 0.9187 0.9064 0.8302; 0.9187 0.4064 0.8302; 0.4187 0.5936 0.6698"}}, "run_times": ["a search with the learned potential PET-MAD, 3 runs (8 to 24 atoms): 26 to 90 s each on 16 vCPUs (AMD EPYC).", "PBEsol relaxation in VASP, 10 runs (8 to 24 atoms): 9 to 134 s each on 16 vCPUs (AMD EPYC, Intel Xeon).", "PBEsol forces on displaced atoms in VASP, 3 runs (16 to 24 atoms): 86 to 817 s each on 16 vCPUs (AMD EPYC).", "r²SCAN+rVV10 relaxation in VASP, 3 runs (8 to 24 atoms): 57 to 439 s each on 16 vCPUs (AMD EPYC, Intel Xeon).", "PBEsol permittivity and Born charges by perturbation theory in VASP, 3 runs (16 to 24 atoms): 111 to 248 s each on 16 vCPUs (AMD EPYC, Intel Xeon).", "r²SCAN+rVV10 forces on displaced atoms in VASP, 5 runs (16 to 24 atoms): 339 to 604 s each on 16 vCPUs (AMD EPYC).", "r²SCAN+rVV10 relaxation under constant forces in VASP (24 atoms): 305 s on 16 vCPUs (AMD EPYC).", "PBEsol relaxation under constant forces in VASP (24 atoms): 134 s on 16 vCPUs (AMD EPYC).", "LDA relaxation in VASP, 3 runs (8 to 24 atoms): 5 to 157 s each on 16 vCPUs (AMD EPYC, Intel Xeon).", "LDA forces on displaced atoms in VASP, 3 runs (16 to 24 atoms): 42 to 427 s each on 16 vCPUs (AMD EPYC).", "LDA permittivity and Born charges by perturbation theory in VASP (24 atoms): 141 s on 16 vCPUs (AMD EPYC).", "LDA relaxation under constant forces in VASP (24 atoms): 77 s on 16 vCPUs (AMD EPYC).", "a search with the learned potential PET-MAD, 8 runs (24 atoms): 109 to 166 s each on 32 vCPUs (AMD EPYC, Intel Xeon).", "r²SCAN+rVV10 levels on a fine mesh in VASP (24 atoms): 262 s on 16 vCPUs (AMD EPYC).", "PBEsol levels on a fine mesh in VASP, 4 runs (8 to 24 atoms): 25 to 149 s each on 16 vCPUs (AMD EPYC, Intel Xeon).", "LDA levels on a fine mesh in VASP (24 atoms): 86 s on 16 vCPUs (AMD EPYC).", "HSE06 single point in VASP, 3 runs (8 to 24 atoms): 30 to 209 s each on 32 vCPUs (AMD EPYC, Intel Xeon).", "dielectric-dependent hybrid single point in VASP (24 atoms): 150 s on 32 vCPUs (AMD EPYC).", "a relaxation with the learned potential PET-MAD (24 atoms): 35 s on 8 vCPUs (Intel Xeon)."]}